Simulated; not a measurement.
{"formula": "Zr8O3N2", "space_group": "C2/m", "property": "relaxed structure and formation energy", "method": {"name": "r²SCAN", "program": "dft", "known_error": "On compounds other than oxides and halides in our tests, it missed measured formation enthalpies by 0.06 eV per atom and volumes by 1.6% on average. Its competing phases and elements may have used one too. Put on one zero, their energies agreed within 0.13 meV per atom in nine of ten, but about one magnetic run in fifty ended in another state."}, "notes": ["A learned potential took the relaxation's first steps, and DFT finished it. No distortion of lower symmetry was looked for, except any that an order of spins or orbitals brings, so the crystal may be unstable against one.", "The hull is built from a list of measured and predicted phases of these elements, in the same method. Most of those were relaxed by a learned potential and then loosely by DFT, which in a few left the potential's cell as it was.", "In our tests the cohesive energies of 22 transition metals missed by 0.4 eV per atom on average, and a compound carries its elements' errors in proportion.", "The states at the Fermi level are averaged over about 0.1 eV.", "A label such as Zr1 counts that element's sites, in the structure's order.", "The formation energy is relative to ω-Zr (lower in r²SCAN than its usual form), O₂ molecules and N₂ molecules.", "Our list of phases has no other structure of this formula, so none was compared."], "values": {"formation_energy_eV_per_atom": -1.933, "energy_above_hull_meV_per_atom": 56, "cohesive_energy_eV_per_atom": 6.83, "band_gap_eV": 0.0, "states_at_fermi_level_per_eV_per_atom": 0.3, "unenhanced_sommerfeld_coefficient_mJ_per_K2_per_mol_of_atoms": 0.71, "density_g_per_cm3": 6.93, "volume_Å3_per_atom": 14.85, "magnetic_order": "none", "dimensions_of_bonding": 3, "is_polar": false, "nearest_neighbours_Å": {"Zr–N": 2.21, "Zr–O": 2.28}, "neighbours": {"Zr1": "1 N at 2.25 Å, 3 O (1 at 2.28 and 2 at 2.33 Å) and 12 Zr at 3.16 to 3.41 Å", "Zr2": "1 N at 2.24 Å, 2 O at 2.35 Å and 12 Zr at 3.17 to 3.34 Å", "Zr3": "2 N at 2.21 and 2.29 Å, 2 O at 2.29 and 2.35 Å and 12 Zr at 3.12 to 3.34 Å", "O1": "6 Zr (2 at 2.28 and 4 at 2.29 Å)", "O2": "6 Zr (2 at 2.33 and 4 at 2.35 Å)", "N": "6 Zr at 2.21 to 2.29 Å"}, "lowest_mixture_of_other_formulas": [{"formula": "Zr2N", "space_group": "P4_2/mnm", "share_of_atoms": 0.462, "formation_energy_eV_per_atom": -1.38, "structure_is_from": "the Materials Project"}, {"formula": "ZrO", "space_group": "P-62m", "share_of_atoms": 0.308, "formation_energy_eV_per_atom": -2.905, "structure_is_by_analogy": true}, {"formula": "Zr2O", "space_group": "P-31m", "share_of_atoms": 0.231, "formation_energy_eV_per_atom": -1.985, "structure_is_from": "OQMD"}], "energy_above_that_mixture_meV_per_atom": 56}, "structure": {"cell": {"a": 10.509, "b": 6.49, "c": 5.663, "beta": 90.32}, "sites": [["Zr", "4i", 0.1308, 0, 0.3236], ["Zr", "4i", 0.3708, 0, 0.6709], ["Zr", "8j", 0.1284, 0.248, 0.8413], ["O", "2a", 0, 0, 0], ["O", "4h", 0, 0.245, 0.5], ["N", "4i", 0.2572, 0, 0.0035]], "relaxed_in": "r²SCAN", "before_relaxation": {"source": "a calculated one from the Alexandria database", "space_group": "C2/m", "cell": {"a": 10.59, "b": 6.527, "c": 5.691, "beta": 90.28}, "sites": [["Zr", "4i", 0.1307, 0, 0.3237], ["Zr", "4i", 0.3706, 0, 0.6696], ["Zr", "8j", 0.1283, 0.2484, 0.8411], ["O", "2a", 0, 0, 0], ["O", "4h", 0, 0.2461, 0.5], ["N", "4i", 0.2573, 0, 0.0028]]}}, "notes_on_the_results": {"notes": ["The relaxed crystal is itself among the listed phases, one from Alexandria.", "No lower state came from starting with parallel spins."]}, "run_times": {"relaxation_and_ground_state": ["The learned potential PET-MAD, first guess at the structure, which DFT may not use (13 atoms): 13 s on 4 vCPUs (AMD EPYC).", "r²SCAN single point, 2 runs (13 atoms): 12 s (180 k-points, light settings) and 17 s (50 k-points, spin-polarised) on 4 vCPUs (AMD EPYC).", "r²SCAN single point, 3 runs (13 atoms): from 8 s (180 k-points, spin-polarised, light settings) to 10 s (480 k-points) on 16 vCPUs (AMD EPYC), summing to 27 s.", "r²SCAN relaxation (13 atoms, 192 k-points, 7 steps): 13 s on 16 vCPUs (AMD EPYC).", "r²SCAN single point with band energies, 4 runs (13 atoms, 240 k-points): from 6 s (bands at 15 k-points) to 28 s (bands at 1,079 k-points) on 16 vCPUs (AMD EPYC), summing to 60 s.", "Together these used 29 vCPU-minutes."]}}